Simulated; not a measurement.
{"formula": "Ag6F5", "space_group": "C2/m", "property": "Bader charges", "method": {"name": "r²SCAN, with Bader's analysis of the density", "program": "our DFT code", "known_error": "In our tests on over 100 crystals, our DFT code's and VASP's mean charges of an element differed by 0.01 e in the median, and by about 0.3 e at most, in perchlorates, where our DFT code's match a calculation with all the electrons."}, "notes": ["A Bader charge is not an oxidation state: in a salt it's usually smaller, and in an alloy it also counts how the atoms share the space.", "Our own script averages the atoms' charges, and gives any maximum of the density on a bond between two like atoms of a non-metal or metalloid to those atoms.", "Electrons between the atoms, as in an electride, count as an atom's unless the density has a maximum there."], "structure": {"cell": {"a": 5.94, "b": 10.258, "c": 5.503, "beta": 109.35}, "sites": [["Ag", "4i", 0.2992, 0, 0.7537], ["Ag", "8j", 0.2059, 0.3593, 0.715], ["F", "2a", 0, 0, 0], ["F", "4g", 0, 0.2906, 0], ["F", "4h", 0, 0.1541, 0.5]], "relaxed_in": "r²SCAN", "starting_structure": "a calculated one from the Alexandria database"}, "values": {"mean_charges_e": {"Ag": 0.61, "F": -0.74}, "mean_basin_volumes_Å3": {"Ag": 16.6, "F": 11.7}}, "ground_state": {"method": "r²SCAN", "program": "our DFT code", "energy_above_hull_meV_per_atom": 19, "magnetic_order": "none"}, "run_times": {"this_property": ["Our DFT code, r²SCAN single point with Bader charges (11 atoms, 600 k-points): 15 s on 16 vCPUs (AMD EPYC)."]}}